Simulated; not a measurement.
{"formula": "CsMo3O8", "space_group": "P-3m1", "property": "Bader charges", "method": {"name": "r²SCAN+U (U = 2.7 eV on Mo), with Bader's analysis of the density", "program": "our DFT code", "known_error": "In our tests on over 100 crystals, our DFT code's and VASP's mean charges of an element differed by 0.01 e in the median, and by about 0.3 e at most, in perchlorates, where our DFT code's match a calculation with all the electrons."}, "notes": ["Sites are numbered by element in the order of the structure's list, and are given only where an element's atoms differ by 0.05 e or more.", "A Bader charge is not an oxidation state: in a salt it's usually smaller, and in an alloy it also counts how the atoms share the space.", "Our own script averages the atoms' charges, and gives any maximum of the density on a bond between two like atoms of a non-metal or metalloid to those atoms.", "The remaining notes are on the crystal's structure and ground state.", "The gap in r²SCAN+U may be too narrow, but a U on Mo or W can also open a gap in a crystal that is really a metal.", "r²SCAN+U can choose the wrong magnetic order, or give one to a crystal that really has none."], "caution": "The crystal's structure or ground state is in some doubt; see the notes after the results.", "structure": {"cell": {"a": 5.842, "c": 8.045}, "sites": [["Cs", "1a", 0, 0, 0], ["Mo", "1b", 0, 0, 0.5], ["Mo", "2d", "1/3", "2/3", 0.2777], ["O", "2d", "1/3", "2/3", 0.0633], ["O", "6i", 0.1662, 0.8338, 0.3472]], "relaxed_in": "r²SCAN+U (U = 2.7 eV on Mo)", "starting_structure": "a calculated one from the Open Quantum Materials Database"}, "values": {"mean_charges_e": {"Cs": 0.91, "Mo": 2.56, "O": -1.08}, "charges_of_unlike_sites_e": {"Mo1": 2.18, "Mo2": 2.75, "O1": -0.97, "O2": -1.11}, "mean_basin_volumes_Å3": {"Cs": 35.8, "Mo": 11.8, "O": 18.4}}, "ground_state": {"method": "r²SCAN+U", "program": "our DFT code", "energy_above_hull_meV_per_atom": 0, "magnetic_order": "antiferromagnetic"}, "notes_on_the_results": {"notes": ["The basins leave out 8% of the cell, where the density is under 0.001 electrons per bohr³.", "The remaining notes are on the crystal's structure and ground state.", "A non-collinear magnetic order, of which none was calculated, is likely to be lower."]}, "run_times": {"this_property": ["Our DFT code, r²SCAN+U single point with Bader charges (24 atoms, 144 k-points, spin-polarised): 1.7 min on 16 vCPUs (Intel Xeon)."]}}